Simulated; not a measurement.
{"formula": "K3Y(BO3)2", "space_group": "Pnnm", "property": "spin–orbit splittings at the band edges", "method": {"name": "r²SCAN with spin–orbit coupling", "program": "dft", "known_error": "In our tests on 11 semiconductors with no atom heavier than tellurium, r²SCAN's split-off energies were typically 5% under the measured ones (in Carrier and Wei, arXiv:cond-mat/0403409), while its gaps are usually too narrow, and its spin splittings have had only one test against measurement (Sakano et al., arXiv:1205.3005)."}, "notes": ["The bands, and so the gap, were made self-consistent with spin–orbit coupling, with no atom moved.", "The crystal has an inversion, which with time reversal keeps every level twofold, so no band's spins are split.", "The remaining notes are on the crystal's structure and ground state.", "The gap in r²SCAN is typically 20 to 30% too narrow, by our tests."], "values": {"r²SCAN_gap_without_the_coupling_eV": 3.75, "r²SCAN_gap_with_the_coupling_eV": 3.75, "valence_top_at": "Γ", "conduction_bottom_at": "Γ", "valence_spin_splitting_meV": 0, "valence_spin_splitting_coefficient_α_eV_Å": 0, "conduction_spin_splitting_meV": 0, "conduction_spin_splitting_coefficient_α_eV_Å": 0}, "structure": {"cell": {"a": 6.8, "b": 9.366, "c": 5.533}, "sites": [["K", "2a", 0, 0, 0], ["K", "4g", 0.2286, 0.3322, 0], ["Y", "2d", 0, 0.5, 0.5], ["B", "4g", 0.2366, 0.666, 0], ["O", "4g", 0.3071, 0.8046, 0], ["O", "8h", 0.2002, 0.5968, 0.2164]], "relaxed_in": "r²SCAN", "starting_structure": "a calculated one from the Materials Project"}, "ground_state": {"method": "r²SCAN", "program": "dft", "energy_above_hull_meV_per_atom": 0, "magnetic_order": "none"}, "notes_on_the_results": {"notes": ["Without the coupling, neither edge is a threefold level that lies clear of the other bands, so no split-off energy is given."]}, "run_times": {"this_property": ["r²SCAN+SOC single point with band energies (24 atoms, 36 k-points, with a search for the band edges over many further k-points): 14 s on 16 vCPUs (AMD EPYC)."]}}